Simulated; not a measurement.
{"formula": "La2CuBi4", "space_group": "P-4m2", "property": "orbital make-up of the electronic states", "method": {"name": "r²SCAN+rVV10, with Löwdin's projections of the states", "program": "our DFT code", "known_error": "In our tests on 61 crystals, our DFT code and VASP agreed within 0.05 eV on a centre and 1 point on a share nine times in ten, but another choice of orbitals often changes a share by 10 to 60% of itself, and typically moves a centre by 0.1 eV, or by 0.3 for an early metal's d and 0.7 for a metal's p."}, "notes": ["Our DFT code projects the states on free atoms' orbitals, made orthogonal by Löwdin's method, and our own script averages over energy, so counts and shares are approximate.", "A shell's centre is the mean energy of the middle 80% of its filled states, over all its element's atoms, and its marks are the means around their 10% and 90% points. Its count includes its share of the bonds, so a formally empty shell has one too.", "Energies are from the Fermi level, and states are counted down to −12 eV, or −17 for La 5d, Bi 6s and Bi 6p. A shell may have gaps between its marks, so its centre is a mean and needn't be a level. Weight in a distant band can pull a mark far out, and the centre too.", "Densities of states are of both spins, and are converged to about 5%, except beside narrow peaks and in dips. Those at the Fermi level are averaged over about 0.1 eV, so beside a steep edge they take in its tail.", "The rest of the states lies in shells that aren't named, such as most elements' outer s, or in no orbital, as between the atoms. Most metals' empty p shells aren't projected on, so their neighbours' counts and shares take in part of that weight.", "The d shell of La is wide enough to take in part of the neighbours' states, so its weight in the filled states and at the Fermi level can be too high.", "The f shell of La is empty in the free atom, so its count is mixed in from other states, and its weight in the filled states and at the Fermi level depends much on the projection.", "These states are calculated without spin–orbit coupling, which would split Bi 6p."], "values": {"filled_shells": {"La 5d": {"electrons_per_atom": 2.2, "centre_eV": null, "lower_mark_eV": null, "upper_mark_eV": -0.5}, "La 4f": {"electrons_per_atom": 0.2, "centre_eV": -1.23, "lower_mark_eV": -4.5, "upper_mark_eV": -0.2}, "Cu 3d": {"electrons_per_atom": 9.7, "centre_eV": -3.14, "lower_mark_eV": -3.6, "upper_mark_eV": -2.1}, "Bi 6s": {"electrons_per_atom": 1.7, "centre_eV": -10.59, "lower_mark_eV": -11.7, "upper_mark_eV": -7.6}, "Bi 6p": {"electrons_per_atom": 3.4, "centre_eV": -2.14, "lower_mark_eV": -4.3, "upper_mark_eV": -0.6}}, "states_at_the_fermi_level_per_eV_per_atom": 0.42, "mean_states_per_eV_per_atom_in_ranges_from_the_fermi_level": {"−1.5 to 0 eV": 0.76, "−0.3 to 0 eV": 0.45, "0 to 0.3 eV": 0.32, "0 to 1.5 eV": 0.28}, "shares_at_the_fermi_level_percent": {"Bi 6p": 62, "La 5d": 21, "La 4f": 7, "Cu 3d": 4, "Bi 6s": 3, "the rest": 3}, "states_at_the_fermi_level_per_eV_per_atom_of_its_element": {"La 5d": 0.31, "La 4f": 0.1, "Cu 3d": 0.13, "Bi 6s": 0.022, "Bi 6p": 0.46}}, "structure": {"cell": {"a": 4.572, "c": 9.888}, "sites": [["La", "2g", 0, 0.5, 0.2305], ["Cu", "1a", 0, 0, 0], ["Bi", "1c", 0.5, 0.5, 0.5], ["Bi", "1d", 0, 0, 0.5], ["Bi", "2g", 0, 0.5, 0.8606]], "relaxed_in": "r²SCAN+rVV10", "starting_structure": "a calculated one, made by putting other elements into a structure from the Materials Project or the Crystallography Open Database and relaxing it with the learned potential PET-OMat"}, "ground_state": {"method": "r²SCAN+rVV10", "program": "our DFT code", "energy_above_hull_meV_per_atom": 10, "magnetic_order": "none"}, "notes_on_the_results": {"notes": ["Part of La 5d lies far down, among the s bands, which pull its lower mark down to −8.0 eV, and can pull its centre too, which comes out at −2.06 eV, so neither is given as a value.", "Within 1.5 eV of the Fermi level the density of states, per eV and atom and averaged over about 0.1 eV, is highest (1.23) at the lower end of that range. Within 1.5 eV of the Fermi level it is lowest (0.17) at +1.30 eV."]}, "run_times": {"this_property": ["Our DFT code, r²SCAN+rVV10 single point with density of states (7 atoms, 256 k-points, 1,372-point k-mesh for the density of states): 26 s on 16 vCPUs (AMD EPYC)."]}}